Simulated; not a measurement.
{"formula": "La2Co3", "space_group": "Cmce", "property": "magnetic ground state among collinear orders", "method": {"name": "r²SCAN", "program": "dft", "known_error": "On metals of V to Ni other than oxides and halides in our tests, it told rightly whether a magnet has a net moment or is an antiferromagnet in 82 of 96, made strong magnets' net moments 14% too large on average, and gave moments to 13 of 22 that have no magnetic order."}, "notes": ["The moments are spins alone, and a site's is that within a sphere whose radius is about 0.4 of its atom's shortest bond.", "A label such as Co1 counts that element's sites, in the structure's order.", "r²SCAN puts the magnetic metals Cr, Fe and Co too low in energy beside many of their compounds, so one that has been made can seem unstable, most of all where that element is among its competing phases.", "r²SCAN can give a metal moments that are too large, or that the real one lacks, and can choose the wrong order."], "caution": "Some of these results are doubtful; see the notes after them.", "values": {"magnetic_order": "antiferromagnetic", "kind_of_order_is_decided_in_this_method": true, "net_moment_μB_per_formula_unit": 0.0, "site_moments_μB": {"La": [0.17, -0.17], "Co1": [1.6, -1.6], "Co2": [1.64, -1.64]}, "list_of_orders": [{"order": "the ground state's order (spins opposed in none of the Co2–Co2 pairs at 2.40 Å, none of the Co1–Co2 pairs at 2.42 Å, none of the Co1–Co1 pairs at 4.66 Å and all of the Co1–Co2 pairs at 5.15 Å)", "energy_meV_per_magnetic_atom": -29}, {"order": "parallel spins", "energy_meV_per_magnetic_atom": 0}, {"order": "spins opposed in none of the Co2–Co2 pairs at 2.40 Å, half of the Co1–Co2 pairs at 2.42 Å, none of the Co1–Co1 pairs at 4.66 Å and half of the Co1–Co2 pairs at 5.15 Å", "energy_meV_per_magnetic_atom": 98}, {"order": "spins opposed in all of the Co2–Co2 pairs at 2.40 Å, half of the Co1–Co2 pairs at 2.42 Å, none of the Co1–Co1 pairs at 4.66 Å and half of the Co1–Co2 pairs at 5.15 Å (1.0 to 1.4 μB on Co)", "energy_meV_per_magnetic_atom": 195}]}, "structure": {"cell": {"a": 4.804, "b": 10.465, "c": 7.946}, "sites": [["La", "8f", 0, 0.1569, 0.4118], ["Co", "4a", 0, 0, 0], ["Co", "8e", 0.25, 0.4317, 0.25]], "relaxed_in": "r²SCAN", "starting_structure": "a measured one from the Crystallography Open Database"}, "ground_state": {"method": "r²SCAN", "program": "dft", "energy_above_hull_meV_per_atom": 21}, "notes_on_the_results": {"notes": ["By their coarse meshes of k-points, the list's energies can be several meV off.", "Spins are parallel out to 4.86 Å, and opposed in all of the Co1–Co2 pairs at 5.08 Å and in all of the Co2–Co2 pairs at 5.23 Å.", "This is the lowest state found from 20 collinear starts. The list's distances and energies, per Co, are from rougher runs with fewer k-points, on the structure relaxed from parallel spins. With the two compared states relaxed and with the full k-points, this state lies 33 meV per Co below parallel spins. The list leaves out further states, from +116 up."]}}